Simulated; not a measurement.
{"formula": "Co2VAl", "space_group": "Fm-3m", "property": "surface energy and work function", "of": {"face": "(1 1 1)", "terminations": ["half a plane of Co, with Al at 0.83 Å beneath it as cut", "half a plane of Co, with V at 0.82 Å beneath it as cut"]}, "method": {"name": "r²SCAN on a slab", "program": "dft", "known_error": "In our r²SCAN tests on four faces of Fe and Ni, work functions were 0.25 to 1.0 eV too low, and Fe's mean surface energy matched measurement; other magnets' are untested."}, "notes": ["Those differ slightly, which adds to the error of any difference between the runs, and can by itself fail a check.", "The surface stress is rough: in our test on one face of a metal, it went from 0.8 to 1.9 N/m with the mesh and the thickness.", "The moments are sizes, for each element's outermost atoms, however deep those lie. Each is within a sphere whose radius is about 0.4 of its atom's shortest bond, so a change in that bond at the face changes the value by that alone.", "The cut leaves half of one plane on each side, and a face that ends in a whole plane can have very different values.", "The cut breaks 21.2 Co–Al (2.48 Å), 21.2 Co–Co (2.86 Å), 21.2 Co–V (2.48 Å) and 21.2 V–Al (2.86 Å) bonds per nm², for the two new faces together.", "The slab's two sides differ, so its energy and stress are their means, and any pair of numbers is in the order of the terminations.", "The slab is bare and stoichiometric. A learned potential (PET-OMat) chose its cut and starting positions, from which r²SCAN relaxed it, with its middle held. A reconstruction may have been missed, and no other thickness was tried.", "The remaining notes are on the crystal's structure and ground state.", "r²SCAN can give a metal moments that are too large, or that the real one lacks, and can choose the wrong order."], "caution": "Some of these results are doubtful; see the notes after them.", "structure": {"cell": {"a": 5.72}, "sites": [["Co", "8c", 0.25, 0.25, 0.25], ["V", "4a", 0, 0, 0], ["Al", "4b", 0.5, 0.5, 0.5]], "relaxed_in": "r²SCAN", "starting_structure": "a calculated one from the Materials Project", "slab": {"atoms": 32, "thickness_A": 13.2, "surface_cell": {"a": 4.04, "b": 7.01, "gamma": 90.0}}}, "values": {"mean_surface_energy_J_per_m2": 3.08, "work_function_eV": [3.93, 4.35], "mean_tensile_surface_stress_averaged_over_directions_N_per_m": 2.1, "outer_atoms_move_out_from_slab_middle_A": [{"Co": -0.22}, {"Co": -0.11}], "moment_within_spheres_of_topmost_atoms_μB": [{"Co": 1.68}, {"Co": 1.77}], "their_moment_within_spheres_in_the_crystal_μB": [{"Co": 1.12}, {"Co": 1.12}]}, "ground_state": {"method": "r²SCAN", "program": "dft", "energy_above_hull_meV_per_atom": 0, "magnetic_order": "ferromagnetic"}, "notes_on_the_results": {"notes": ["The slab was started in the crystal's magnetic order, and no other was tried, but the spins of some Co atoms near a face turned over.", "Another cut of this face gives 3.14 J/m², as the mean of its two sides.", "Another cut of this face gives 3.14 J/m²."]}, "run_times": {"this_property": ["The learned potential PET-OMat, first guess at the structure, which DFT may not use (4 atoms): 13 s on 4 vCPUs (AMD EPYC).", "The learned potential PET-OMat, screening and relaxations of candidate slabs, 3 runs (at most 96 atoms): from 17 s (1 face) to 42 s (7 faces) on 16 vCPUs (Intel Xeon), summing to 79 s.", "r²SCAN relaxation in a fixed cell, 4 runs (spin-polarised, cell with vacuum): from 22 s (16 atoms, 81 k-points, 5 steps) to 3.0 min (32 atoms, 54 k-points, 7 steps) on 16 vCPUs (AMD EPYC), summing to 5.2 min.", "r²SCAN single point, 7 runs (spin-polarised): from 26 s (16 atoms, 196 k-points, cell with vacuum) to 3.7 min (32 atoms, 112 k-points, cell with vacuum) on 16 vCPUs (AMD EPYC), summing to 11 min.", "r²SCAN single point, 3 runs (4 atoms, spin-polarised): from 56 s (3,920 k-points) to 2.2 min (4,620 k-points) on 4 vCPUs (AMD EPYC), summing to 4.3 min.", "r²SCAN relaxation in a fixed cell, with its SCF unconverged, 2 runs (spin-polarised, cell with vacuum): 6.4 min (16 atoms, 81 k-points, 2 steps) and 17 min (32 atoms, 54 k-points) on 16 vCPUs (AMD EPYC).", "r²SCAN relaxation in a fixed cell (16 atoms, 81 k-points, spin-polarised, cell with vacuum, 6 steps): 6.5 min on 16 vCPUs (AMD EPYC).", "r²SCAN relaxation in a fixed cell (32 atoms, 54 k-points, spin-polarised, cell with vacuum, 10 steps): 85 min on 32 vCPUs (AMD EPYC).", "r²SCAN single point (16 atoms, 196 k-points, spin-polarised, cell with vacuum): 78 s on 16 vCPUs (AMD EPYC).", "Together these used 58 vCPU-hours.", "These runs were for 6 cuts of its faces together."]}}